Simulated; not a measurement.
{"formula": "Sc2HfRu3", "space_group": "P-3m1", "property": "plasma frequency and Fermi velocity", "method": {"name": "r²SCAN", "program": "The DFT code and BoltzTraP2 26.3.1", "known_error": "In our tests on 28 metals, its plasma frequencies missed the measured ones by 13% in the median and were mostly too high, most of all in the magnets Fe and FeSn, at 1.7 and 2.6 times the measured."}, "notes": ["BoltzTraP2 interpolated the bands from 13742 irreducible k-points. The sums over the Fermi surface are at 300 K, without spin–orbit coupling. The plasma frequency is Drude's, unscreened. All electrons are taken to have one mean free path λ, which isn't calculated. Correlations that make electrons heavier are left out."], "structure": {"cell": {"a": 4.531, "c": 11.085}, "sites": [["Sc", "1a", 0, 0, 0], ["Sc", "1b", 0, 0, 0.5], ["Sc", "2d", "1/3", "2/3", 0.1639], ["Hf", "2d", "1/3", "2/3", 0.6679], ["Ru", "2c", 0, 0, 0.2523], ["Ru", "2d", "1/3", "2/3", 0.4169], ["Ru", "2d", "1/3", "2/3", 0.9143]], "relaxed_in": "r²SCAN", "starting_structure": "a calculated one from the Alexandria database"}, "values": {"plasma_frequency_eV": 5.87, "rms_fermi_velocity_1e5_m_per_s": 6.37, "resistivity_times_mean_free_path_1e-16_ohm_m2": 9.79, "lowest_plasma_frequency_eV": 5.77, "highest_plasma_frequency_eV": 6.08, "resistivity_times_mean_free_path_along_best_axis_1e-16_ohm_m2": 9.6, "resistivity_times_mean_free_path_along_worst_axis_1e-16_ohm_m2": 9.9}, "ground_state": {"method": "r²SCAN", "program": "dft", "energy_above_hull_meV_per_atom": 1, "magnetic_order": "none"}, "notes_on_the_results": {"notes": ["The plasma frequency is 5.77 eV in the ab plane and 6.08 along c, with a root mean square of 5.87. On their own k-mesh, these sums have 0.53 states per eV and atom at the Fermi level.", "The resistivity times λ is 9.90 × 10⁻¹⁶ Ω m² in the ab plane and 9.60 along c, with a harmonic mean of 9.79."]}, "run_times": {"this_property": ["r²SCAN single point with band energies (12 atoms, 243 k-points, bands at 54 k-points): 26 s on 4 vCPUs (AMD EPYC).", "r²SCAN single point with band energies, 29 runs (12 atoms, 243 k-points): from 12 s (bands at 119 k-points) to 56 s (bands at 1,145 k-points) on 16 vCPUs (AMD EPYC), summing to 17 min.", "BoltzTraP2, band interpolation and Boltzmann transport, 5 runs (12 atoms, 8 bands): from 5 s (54 irreducible k-points) to 32 s (2,234 irreducible k-points) on 4 vCPUs (AMD EPYC), summing to 59 s.", "BoltzTraP2, band interpolation and Boltzmann transport, 2 runs (12 atoms, 8 bands): 4.0 min (6,341 irreducible k-points) and 16 min (13,742 irreducible k-points) on 32 vCPUs (AMD EPYC).", "Together these used 15 vCPU-hours."]}}